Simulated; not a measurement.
{"material": "amorphous SiO₂/largely crystalline HfO₂ with an oxide layer of 75% Pr and 25% Sc", "family": "dipole layers between amorphous silica and largely crystalline hafnia", "design": {"dopant": "Pr", "codopant": "Sc", "share": 25}, "added_cations_1e14_per_cm2": {"Pr": 5.44, "Sc": 1.81}, "method": "Learned potentials made this structure. NEP89 quenched the two films, and PET-MAD relaxed them, and then, with every mass set to 25 u, melted the middle of the stack at 5000 K, held it at 3200 K for 4.5 ps, cooled it to 1400 K in 9 ps and then to 100 K, and relaxed it. r²SCAN in our DFT code at 500 eV (PAW, Γ point, dipole correction) then relaxed it for up to 12 steps, towards 0.12 eV/Å. Atoms tagged 0 stayed where the potentials put them, and those tagged 2 moved as one body. The undoped stacks' and crystalline oxides' values were calculated beforehand in our DFT code, with the same PAW files. A threshold shift is the vacuum step of a blank, which is the same stack with a layer of HfO₂, less this stack's. The learned potential is poor for open 4f shells, so it melted La in place of Pr, and only the DFT relaxation tells the two apart. There Pr is trivalent, with its 4f electrons held in the core, so their levels are left out of the gap.", "check_against_measurements": "This method missed its check: for six elements, differences between mean shifts were 0.32 V off, where 0.25 was allowed and predicting no change gives 0.44. That supports a large change's direction, and not its size. The other quantities are unchecked. No measured shift was compared for Pr. Measured with Sc alone, in other stacks: −0.05 V for a whole film of its oxide, with fixed charge taken out (Adachi et al., ECS Transactions 11(4), 157, 2007).", "limits": "There is no silicon channel, gate metal or fixed charge, and the layer was put at the interface by hand. The potentials have no explicit long-range electrostatics. PET-MAD's energies favour large dipoles more than r²SCAN's do, so it probably exaggerates differences between layers. The slab's free faces can set its gap. The melt's height is fixed by an assumed volume for each oxide, which the added thickness mostly repeats.", "note": "This is one small glass. Its step scatters from glass to glass by 0.6 to 1.2 V, depending on the layer, so only the mean of many is a prediction. A state's shares are as our DFT code divides it among the atoms, and another division would give other shares.", "caution": "Some of these results are doubtful; see the notes after them.", "zero_of_the_shifts": "The blank only adds HfO₂ to HfO₂, which should shift nothing, yet its vacuum step lies 0.26 ± 0.05 V from that of the stack with no layer, for an unknown cause. So the zero of these shifts is unsure by about that much, and those from the blank were mostly more negative than the measured ones.", "threshold_shift_of_all_cells_V": {"mean": -0.651, "standard_error": 0.072, "cells": 128, "mean_from_the_stack_with_no_layer": -0.387}, "r2SCAN": {"vacuum_step_hafnia_less_silica_eV": -0.298, "slab_gap_eV": 3.642, "highest_filled_state_shares": {"O": 0.95, "Si": 0.0, "Hf": 0.05, "Sc": 0.0, "Pr": 0.0}, "lowest_empty_state_shares": {"O": 0.38, "Si": 0.02, "Hf": 0.03, "Sc": 0.49, "Pr": 0.07}, "threshold_shift_V": -1.125, "largest_force_left_eV_per_angstrom": 0.089, "dopants": {"Pr": {"effective_coordination_number": 5.49, "oxygen_bond_angstrom": 2.406, "share_of_its_oxygens_on_Si": 0.48, "share_of_its_oxygens_on_Hf": 0.52}, "Sc": {"effective_coordination_number": 3.84, "oxygen_bond_angstrom": 2.026, "share_of_its_oxygens_on_Si": 0.75, "share_of_its_oxygens_on_Hf": 0.12}}, "Si_O_Si_bridges": 40, "oxygens_on_one_Si": 16, "O_O_bonds": 0}, "structure_from_the_learned_potentials": {"cell_angstrom": [10.5, 10.5, 29.0], "elements": "O O Si O O O O O O Si Si O Si Si Si O O O Si O O O Si O O O Si Si O O Si O O O Si O Si O O Si O O O O O Si O Si O Si Si O O Si Si Si O O O O O Si O O O O Si Si O O O O Hf Hf O Hf O O Hf O Hf O O Hf Hf O Hf O Hf O O O O O O Hf O O O O O Hf O Hf O O Hf Hf O O Hf O O O O O O O O O Hf O O O O Hf O O Hf Hf Hf O O Hf O Hf Hf O O O O O Hf O O O O O Sc O O O O Pr Pr Pr Sc O O O Pr O Pr Pr", "tags": "10000100011111010100010000011110100100011101110110011100100100010010101011121212111122212122221111112211112121212221212212112212111122222222112211111111111111111111", "positions_angstrom": [[5.446, 4.291, 10.067], [2.27, 1.735, 8.284], [4.449, 5.534, 6.086], [8.019, 7.15, 5.094], [8.524, 3.012, 6.318], [2.047, 3.916, 9.694], [5.318, 6.712, 5.345], [0.569, 9.319, 8.534], [6.514, 10.289, 7.584], [3.276, 10.41, 10.191], [4.488, 9.588, 13.528], [6.069, 8.598, 9.833], [1.606, 2.342, 9.688], [7.687, 6.078, 15.497], [6.81, 8.898, 8.401], [6.928, 0.013, 11.494], [5.598, 1.404, 5.721], [8.351, 9.054, 9.013], [6.651, 0.181, 5.986], [6.735, 7.722, 7.292], [9.37, 0.597, 7.737], [1.459, 2.712, 18.256], [8.494, 4.187, 7.431], [1.124, 5.967, 8.209], [9.398, 8.479, 6.785], [2.342, 7.92, 7.063], [1.857, 1.486, 6.696], [9.525, 3.653, 10.08], [4.668, 0.651, 10.531], [0.75, 4.958, 13.039], [9.571, 0.406, 14.993], [7.057, 4.287, 8.131], [7.238, 6.76, 14.065], [2.818, 5.676, 5.992], [5.484, 4.293, 8.476], [4.87, 9.002, 14.988], [4.62, 2.615, 6.219], [8.17, 0.663, 5.549], [8.886, 5.684, 7.015], [6.625, 8.904, 11.376], [2.886, 9.728, 13.629], [7.936, 8.206, 11.929], [1.88, 10.378, 6.464], [2.803, 9.218, 11.12], [0.064, 2.379, 10.342], [1.242, 5.364, 9.744], [4.791, 5.529, 7.682], [1.322, 6.378, 12.505], [5.295, 8.623, 12.413], [1.972, 9.331, 7.698], [1.638, 6.504, 6.743], [8.061, 3.7, 10.768], [5.048, 0.623, 13.237], [6.496, 3.958, 11.285], [9.27, 1.555, 6.414], [6.573, 7.714, 5.672], [10.255, 5.069, 10.351], [0.367, 1.914, 6.137], [4.869, 4.063, 5.486], [6.067, 2.516, 11.889], [4.868, 2.918, 7.82], [9.285, 6.987, 6.132], [3.149, 9.836, 8.69], [8.568, 9.593, 14.87], [9.59, 3.572, 8.459], [6.321, 9.27, 5.199], [5.68, 0.991, 11.753], [9.541, 9.507, 8.041], [2.193, 1.142, 10.65], [3.066, 2.214, 5.899], [1.854, 6.313, 10.92], [0.346, 6.641, 5.741], [4.972, 4.172, 19.785], [8.531, 4.249, 19.761], [10.275, 0.32, 20.218], [3.205, 0.619, 22.369], [6.88, 1.552, 16.393], [8.454, 9.711, 21.89], [4.991, 9.452, 19.79], [6.703, 7.306, 23.904], [10.259, 1.523, 18.551], [4.941, 2.794, 18.068], [10.182, 3.022, 19.976], [6.759, 1.605, 18.5], [10.204, 5.867, 22.38], [3.2, 4.493, 23.854], [8.458, 3.202, 23.477], [3.18, 8.289, 20.032], [4.956, 8.454, 23.474], [6.679, 8.275, 20.083], [1.456, 6.983, 22.088], [4.953, 1.737, 22.084], [4.955, 6.985, 22.086], [3.202, 9.743, 23.837], [10.231, 5.537, 20.157], [8.435, 9.373, 19.779], [8.082, 8.233, 18.023], [10.249, 8.356, 19.624], [8.395, 0.314, 18.398], [5.189, 0.198, 18.173], [10.203, 7.305, 23.903], [3.205, 5.866, 22.38], [3.26, 0.352, 20.142], [1.443, 4.215, 19.744], [3.242, 3.09, 19.974], [1.496, 0.207, 18.2], [6.704, 5.869, 22.377], [3.186, 1.64, 18.498], [10.208, 2.052, 23.897], [6.659, 0.349, 20.251], [8.455, 8.457, 23.475], [4.901, 5.537, 18.311], [8.46, 4.461, 21.898], [1.459, 1.737, 22.078], [1.45, 9.708, 21.89], [6.546, 6.75, 16.44], [6.707, 9.749, 23.846], [9.203, 6.704, 15.558], [4.96, 9.71, 21.891], [10.209, 4.495, 23.855], [1.471, 9.398, 19.743], [3.205, 2.049, 23.904], [6.769, 3.09, 19.877], [8.634, 2.863, 17.989], [4.95, 4.459, 21.898], [4.954, 3.202, 23.479], [8.26, 5.523, 18.229], [6.705, 4.496, 23.848], [3.274, 6.822, 18.618], [6.628, 6.782, 18.583], [8.898, 2.992, 15.904], [3.642, 4.409, 14.87], [8.453, 6.986, 22.086], [10.206, 0.618, 22.371], [6.704, 2.055, 23.9], [1.455, 8.452, 23.475], [6.704, 0.62, 22.372], [3.207, 7.303, 23.906], [10.204, 9.747, 23.845], [8.456, 1.736, 22.084], [1.726, 5.497, 18.164], [3.2, 5.606, 20.278], [1.457, 3.201, 23.476], [1.455, 4.457, 21.895], [2.538, 6.617, 13.582], [9.957, 1.07, 16.454], [4.959, 8.09, 18.161], [7.515, 4.444, 15.469], [8.854, 7.837, 13.659], [0.236, 7.62, 12.689], [0.071, 3.994, 15.76], [0.48, 10.331, 14.41], [3.313, 1.312, 16.391], [1.016, 9.845, 12.205], [10.204, 6.783, 17.849], [6.694, 9.41, 16.459], [1.632, 4.743, 14.762], [8.962, 1.732, 14.294], [6.153, 5.025, 12.398], [6.678, 5.569, 20.27], [2.297, 9.833, 15.999], [1.895, 8.136, 17.724], [4.988, 2.673, 15.637], [4.897, 6.238, 13.789]]}, "structure_after_r2SCAN": {"cell_angstrom": [10.5, 10.5, 29.0], "elements": "O O Si O O O O O O Si Si O Si Si Si O O O Si O O O Si O O O Si Si O O Si O O O Si O Si O O Si O O O O O Si O Si O Si Si O O Si Si Si O O O O O Si O O O O Si Si O O O O Hf Hf O Hf O O Hf O Hf O O Hf Hf O Hf O Hf O O O O O O Hf O O O O O Hf O Hf O O Hf Hf O O Hf O O O O O O O O O Hf O O O O Hf O O Hf Hf Hf O O Hf O Hf Hf O O O O O Hf O O O O O Sc O O O O Pr Pr Pr Sc O O O Pr O Pr Pr", "tags": "10000100011111010100010000011110100100011101110110011100100100010010101011121212111122212122221111112211112121212221212212112212111122222222112211111111111111111111", "positions_angstrom": [[5.466, 4.223, 10.062], [2.27, 1.735, 8.284], [4.449, 5.534, 6.086], [8.019, 7.15, 5.094], [8.524, 3.012, 6.318], [2.099, 3.87, 9.666], [5.318, 6.712, 5.345], [0.569, 9.319, 8.534], [6.514, 10.289, 7.584], [3.332, 10.358, 10.195], [4.587, 9.426, 13.425], [6.085, 8.526, 9.802], [1.635, 2.306, 9.704], [7.951, 5.746, 15.212], [6.81, 8.898, 8.401], [7.038, -0.097, 11.406], [5.598, 1.404, 5.721], [8.35, 9.062, 9.004], [6.651, 0.181, 5.986], [6.735, 7.722, 7.292], [9.37, 0.597, 7.737], [1.664, 2.309, 17.967], [8.494, 4.187, 7.431], [1.124, 5.967, 8.209], [9.398, 8.479, 6.785], [2.342, 7.92, 7.063], [1.857, 1.486, 6.696], [9.562, 3.654, 10.086], [4.724, 0.586, 10.549], [1.052, 4.798, 12.97], [9.69, 0.016, 14.815], [7.057, 4.287, 8.131], [7.513, 6.465, 13.804], [2.818, 5.676, 5.992], [5.484, 4.293, 8.476], [4.884, 8.698, 14.85], [4.62, 2.615, 6.219], [8.17, 0.663, 5.549], [8.886, 5.684, 7.015], [6.74, 8.788, 11.316], [3.009, 9.709, 13.47], [8.085, 8.098, 11.784], [1.88, 10.378, 6.464], [2.905, 9.1, 11.042], [0.096, 2.369, 10.33], [1.32, 5.326, 9.735], [4.791, 5.529, 7.682], [1.571, 6.25, 12.48], [5.435, 8.498, 12.342], [1.972, 9.331, 7.698], [1.638, 6.504, 6.743], [8.098, 3.711, 10.771], [5.239, 0.459, 13.237], [6.514, 3.882, 11.282], [9.27, 1.555, 6.414], [6.573, 7.714, 5.672], [10.333, 5.052, 10.352], [0.367, 1.914, 6.137], [4.869, 4.063, 5.486], [6.177, 2.396, 11.847], [4.868, 2.918, 7.82], [9.285, 6.987, 6.132], [3.149, 9.836, 8.69], [8.573, 9.313, 14.691], [9.59, 3.572, 8.459], [6.321, 9.27, 5.199], [5.804, 0.873, 11.726], [9.541, 9.507, 8.041], [2.225, 1.075, 10.64], [3.066, 2.214, 5.899], [2.047, 6.219, 10.875], [0.346, 6.641, 5.741], [5.182, 3.759, 19.473], [8.735, 3.841, 19.447], [10.48, -0.1, 19.914], [3.426, 0.18, 22.054], [7.105, 1.243, 16.083], [8.676, 9.271, 21.576], [5.201, 9.036, 19.486], [6.924, 6.866, 23.589], [10.462, 1.127, 18.278], [5.151, 2.388, 17.787], [10.393, 2.616, 19.696], [6.983, 1.228, 18.198], [10.425, 5.427, 22.066], [3.422, 4.053, 23.539], [8.679, 2.763, 23.162], [3.39, 7.864, 19.739], [5.177, 8.014, 23.16], [6.876, 7.851, 19.782], [1.677, 6.543, 21.773], [5.174, 1.298, 21.769], [5.176, 6.546, 21.771], [3.423, 9.304, 23.522], [10.448, 5.128, 19.808], [8.629, 8.97, 19.472], [8.276, 7.826, 17.73], [10.451, 7.955, 19.34], [8.588, -0.098, 18.081], [5.45, -0.217, 17.861], [10.424, 6.866, 23.588], [3.426, 5.426, 22.066], [3.484, -0.077, 19.819], [1.656, 3.804, 19.423], [3.451, 2.678, 19.675], [1.688, -0.192, 17.916], [6.925, 5.43, 22.063], [3.386, 1.239, 18.205], [10.429, 1.613, 23.582], [6.877, -0.069, 19.94], [8.676, 8.017, 23.16], [5.111, 5.136, 18.002], [8.681, 4.022, 21.583], [1.68, 1.297, 21.764], [1.671, 9.269, 21.575], [6.712, 6.375, 16.101], [6.928, 9.309, 23.532], [9.447, 6.4, 15.352], [5.181, 9.27, 21.576], [10.43, 4.055, 23.54], [1.678, 8.977, 19.448], [3.426, 1.61, 23.589], [6.978, 2.681, 19.592], [8.833, 2.475, 17.724], [5.171, 4.019, 21.583], [5.175, 2.762, 23.164], [8.444, 5.111, 17.903], [6.926, 4.056, 23.534], [3.479, 6.41, 18.321], [6.838, 6.368, 18.281], [9.077, 2.626, 15.628], [3.82, 4.204, 14.848], [8.674, 6.546, 21.771], [10.428, 0.178, 22.056], [6.926, 1.616, 23.585], [1.676, 8.013, 23.16], [6.926, 0.18, 22.057], [3.428, 6.863, 23.592], [10.425, 9.307, 23.531], [8.677, 1.297, 21.769], [1.946, 5.081, 17.804], [3.402, 5.182, 19.953], [1.678, 2.762, 23.162], [1.676, 4.018, 21.58], [2.731, 6.558, 13.599], [10.133, 0.721, 16.218], [5.158, 7.687, 17.847], [7.79, 4.122, 15.156], [9.051, 7.623, 13.487], [0.43, 7.443, 12.555], [0.25, 3.631, 15.571], [0.534, 9.72, 14.342], [3.509, 0.917, 16.129], [1.092, 9.689, 12.108], [10.4, 6.385, 17.631], [6.814, 9.043, 16.267], [1.825, 4.509, 14.744], [9.266, 1.354, 14.002], [6.09, 4.869, 12.422], [6.891, 5.153, 19.954], [2.432, 9.414, 15.782], [2.08, 7.724, 17.443], [5.13, 2.289, 15.356], [5.06, 6.081, 13.979]]}, "notes_on_the_results": {"known_limit": "Where our DFT code holds a lanthanide's 4f shell in the core, it uses pslibrary's PAW files with an added f projector. That projector was set by agreement with VASP, so a repeat in VASP isn't wholly independent. "}, "run_times": ["melt and quench of 2 cells with the learned potential PET-MAD, 64 runs (164 atoms): 2,229 to 6,141 s each on 4 vCPUs (AMD EPYC, Intel Xeon).", "r²SCAN relaxation in our DFT code, 128 runs (164 atoms): 141 to 1,591 s each on 16 vCPUs (AMD EPYC, Intel Xeon).", "HSE06 single point in our DFT code, 4 runs (164 atoms): 401 to 1,098 s each on 16 vCPUs (AMD EPYC, Intel Xeon)."]}